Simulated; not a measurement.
{"material": "P4/nmm ZrS(001) on Im-3m Fe(110)", "family": "joints between two conductors", "design": {"substrate": "Fe", "film": "ZrS", "fit": 1}, "method": "One abrupt interface between two stoichiometric slabs in vacuum, at 0 K, with the film strained to the substrate. Indices are on the axes of each space group's standard setting. Each crystal was relaxed beforehand in r²SCAN+rVV10 in VASP. The learned potential PET-MAD ranked its faces and endings, and with D3 chose the arrangement, and but for magnetic metals and some other magnets set the film's thinning and inner displacements and each slab's far face, which DFT holds as they are. r²SCAN+rVV10 in our DFT code (PAW, 480 eV, dipole correction) relaxed up to 6 Å on each side of the interface, and the same atoms of each slab alone, for up to three pairs of endings. The values are those of the pair with the highest work of separation less the cost of its two cuts, which is the potential's less what the bare slabs gain in DFT.", "check_against_measurements": {"summary": "The works were compared with published values for 30 pairs. The 6 pairs of solid elements, whose values rest on estimated surface energies, were 0.27 J/m² off (root mean square), but the 24 of a metal on a carbide, nitride or boride, mostly measured as liquid drops and then raised by 28% (the median by which the solid metals' calculated surface energies exceed their liquids' measured surface tensions), were 1.3 J/m² too high on average, and their differences hardly beat predicting none (1.15 against 1.26 J/m²). The work functions of 41 faces, nearly all of elements, were 0.31 eV off, and 0.11 eV too low on average. Works between other compounds, and the distance, are unchecked. About a fifth of the library was added after this comparison: most of its magnets, ordered alloys and semimetals, every crystal of over 24 atoms, and those with Pr, Nd or a noble gas.", "properties": {"work of separation": {"bar": "missed, with an error in a change of 1.18 J/m², against a bar of 0.45 and 1.44 for predicting no change", "least_change_taken_as_resolved": "1.45 J/m²"}, "contact potential": {"bar": "missed, with an error in a change of 0.41 eV, against a bar of 0.30 and 0.82 for predicting no change", "least_change_taken_as_resolved": "0.45 eV"}}}, "warnings": ["Nothing tests how far the two crystals would react in time, or whether this interface could be grown. Other faces, endings or oxygen contents can give very different values."], "substrate": {"formula": "Fe", "space_group": "Im-3m", "lattice_lengths_A": [2.855, 2.855, 2.855], "face": "(110)", "cells_in_the_ending": 1, "outer_planes_before_relaxing": "Fe, Fe at 2.0 Å", "bare_work_function_eV": 5.02}, "film": {"formula": "ZrS", "space_group": "P4/nmm", "lattice_lengths_A": [3.592, 3.592, 5.526], "face": "(001)", "cells_in_the_ending": 1, "outer_planes_before_relaxing": "S, Zr at 0.6 Å, Zr at 2.7 Å", "on_the_relaxed_bare_face": "each element's outermost atom lies at a depth of 0.0 Å for S and 0.7 Å for Zr", "note": "The lattice lengths are the unstrained crystal's, and the bare levels the strained film's.", "bare_work_function_eV": 3.46}, "fit": "4 cells of ZrS(001) on 9 of Fe(110), with [010] along [1-12], in 51.9 Å² and 102 atoms; the film is strained by +3.2% and −2.7% in the plane and −0.5% along its normal", "values": {"work_of_separation_J_per_m2": 2.29, "shortest_distance_across_A": 2.25, "contact_potential_eV": -1.56}, "standard_errors": {}, "definitions": {"work_of_separation_J_per_m2": "The energy to part the interface into two relaxed slabs, with the film still strained.", "shortest_distance_across_A": "The shortest distance between an atom of the substrate and one of the film.", "contact_potential_eV": "The film's work function less the substrate's, on the bare faces that join."}, "search": ["the learned potential PET-MAD, with D3's dispersion, relaxed 32 placings, and has a work of separation of 2.94 J/m² for this one", "ZrS ends, before relaxing and in one cell of its face, in S, Zr at 0.6 Å, Zr at 2.7 Å", "the potential has no spin, and was given Cr in place of Fe", "in the search, ferromagnetic Fe kept its bulk's structure throughout"], "other_endings": [], "bonding": "shortest distance across 2.25 Å (S–Fe, the film's atom first); contacts within 1.17 times their covalent radii and 0.7 Å of both atoms' shortest: S–Fe 19.3 per nm² at 2.25–2.66 Å, Zr–Fe 11.6 per nm² at 2.72–3.06 Å", "structure": {"cell_A": [[0.0, 6.993, 0.0], [-7.417, 0.0, 0.0], [0.0, 0.0, 40.32]], "symbols": "Fe Fe Fe Fe Fe Fe Fe Fe Fe Fe Fe Fe Fe Fe Fe Fe Fe Fe Fe Fe Fe Fe Fe Fe Fe Fe Fe Fe Fe Fe Fe Fe Fe Fe Fe Fe Fe Fe Fe Fe Fe Fe Fe Fe Fe Fe Fe Fe Fe Fe Fe Fe Fe Fe S Zr Zr S S Zr Zr S S Zr Zr S S Zr Zr S S Zr Zr S S Zr Zr S S Zr Zr S S Zr Zr S S Zr Zr S S Zr Zr S S Zr Zr S S Zr Zr S", "substrate_atoms": 54, "positions_from_the_learned_potential_A": [[-4.12, 1.17, 6.9], [-4.94, 6.99, 8.92], [-4.12, 1.17, 10.94], [-4.94, 6.99, 12.96], [-4.12, 1.17, 14.98], [-4.94, 6.99, 17.0], [-4.94, 3.5, 6.9], [-5.77, 2.33, 8.92], [-4.94, 3.5, 10.94], [-5.77, 2.33, 12.96], [-4.94, 3.5, 14.98], [-5.77, 2.33, 17.0], [-5.77, 5.83, 6.9], [-6.59, 4.66, 8.92], [-5.77, 5.83, 10.94], [-6.59, 4.66, 12.96], [-5.77, 5.83, 14.98], [-6.59, 4.66, 17.0], [-1.65, 1.17, 6.9], [-2.47, 6.99, 8.92], [-1.65, 1.17, 10.94], [-2.47, 6.99, 12.96], [-1.65, 1.17, 14.98], [-2.47, 6.99, 17.0], [-2.47, 3.5, 6.9], [-3.3, 2.33, 8.92], [-2.47, 3.5, 10.94], [-3.3, 2.33, 12.96], [-2.47, 3.5, 14.98], [-3.3, 2.33, 17.0], [-3.3, 5.83, 6.9], [-4.12, 4.66, 8.92], [-3.3, 5.83, 10.94], [-4.12, 4.66, 12.96], [-3.3, 5.83, 14.98], [-4.12, 4.66, 17.0], [-6.59, 1.17, 6.9], [0.0, 0.0, 8.92], [-6.59, 1.17, 10.94], [0.0, 0.0, 12.96], [-6.59, 1.17, 14.98], [0.0, 0.0, 17.0], [-0.0, 3.5, 6.9], [-0.82, 2.33, 8.92], [-7.42, 3.5, 10.94], [-0.82, 2.33, 12.96], [-7.42, 3.5, 14.98], [-0.82, 2.33, 17.0], [-0.82, 5.83, 6.9], [-1.65, 4.66, 8.92], [-0.82, 5.83, 10.94], [-1.65, 4.66, 12.96], [-0.82, 5.83, 14.98], [-1.65, 4.66, 17.0], [-1.67, 6.41, 33.42], [-3.53, 1.16, 32.7], [-1.66, 6.4, 30.75], [-3.51, 1.16, 30.06], [-1.66, 6.42, 27.75], [-3.52, 1.17, 27.15], [-1.66, 6.42, 25.07], [-3.52, 1.17, 24.47], [-1.66, 6.44, 22.24], [-3.51, 1.15, 21.54], [-1.53, 6.47, 19.57], [-3.6, 0.97, 18.85], [-1.67, 2.91, 33.42], [-3.53, 4.66, 32.7], [-1.66, 2.91, 30.75], [-3.51, 4.66, 30.06], [-1.66, 2.92, 27.75], [-3.52, 4.67, 27.15], [-1.66, 2.92, 25.07], [-3.52, 4.67, 24.47], [-1.66, 2.89, 22.24], [-3.49, 4.66, 21.7], [-1.79, 2.85, 19.56], [-3.37, 4.77, 19.12], [-5.38, 6.41, 33.42], [-7.24, 1.16, 32.7], [-5.37, 6.4, 30.75], [-7.22, 1.16, 30.06], [-5.37, 6.42, 27.75], [-7.22, 1.17, 27.15], [-5.37, 6.42, 25.07], [-7.22, 1.17, 24.47], [-5.37, 6.43, 22.18], [-7.23, 1.18, 21.55], [-5.52, 6.28, 19.48], [-7.14, 1.36, 18.86], [-5.38, 2.91, 33.42], [-7.24, 4.66, 32.7], [-5.37, 2.91, 30.75], [-7.22, 4.66, 30.06], [-5.37, 2.92, 27.75], [-7.22, 4.67, 27.15], [-5.37, 2.92, 25.07], [-7.22, 4.67, 24.47], [-5.37, 2.9, 22.18], [-7.25, 4.66, 21.69], [-5.22, 3.04, 19.48], [-7.37, 4.56, 19.1]], "relaxed_positions_A": [[-4.12, 1.17, 6.9], [-4.94, 6.99, 8.92], [-4.12, 1.17, 10.94], [-4.95, 6.99, 12.95], [-4.12, 1.19, 14.94], [-4.92, 7.03, 16.9], [-4.94, 3.5, 6.9], [-5.77, 2.33, 8.92], [-4.94, 3.5, 10.94], [-5.77, 2.33, 12.95], [-4.94, 3.51, 14.95], [-5.8, 2.3, 16.9], [-5.77, 5.83, 6.9], [-6.59, 4.66, 8.92], [-5.77, 5.83, 10.94], [-6.6, 4.66, 12.96], [-5.78, 5.82, 14.95], [-6.55, 4.67, 16.99], [-1.65, 1.17, 6.9], [-2.47, 6.99, 8.92], [-1.65, 1.17, 10.94], [-2.48, 6.99, 12.95], [-1.65, 1.17, 14.95], [-2.46, 7.02, 16.97], [-2.47, 3.5, 6.9], [-3.3, 2.33, 8.92], [-2.47, 3.5, 10.94], [-3.29, 2.34, 12.95], [-2.46, 3.51, 15.01], [-3.3, 2.35, 17.01], [-3.3, 5.83, 6.9], [-4.12, 4.66, 8.92], [-3.3, 5.83, 10.94], [-4.12, 4.67, 12.96], [-3.3, 5.83, 14.97], [-4.16, 4.65, 16.99], [-6.59, 1.17, 6.9], [0.0, 0.0, 8.92], [-6.59, 1.17, 10.94], [-0.01, -0.01, 12.95], [-6.6, 1.15, 14.94], [0.0, -0.01, 17.01], [0.0, 3.5, 6.9], [-0.82, 2.33, 8.92], [-7.42, 3.5, 10.94], [-0.82, 2.33, 12.95], [-7.42, 3.5, 14.97], [-0.84, 2.3, 16.97], [-0.82, 5.83, 6.9], [-1.65, 4.66, 8.92], [-0.82, 5.83, 10.94], [-1.65, 4.66, 12.97], [-0.83, 5.82, 15.01], [-1.65, 4.66, 17.11], [-1.67, 6.4, 33.41], [-3.53, 1.16, 32.7], [-1.66, 6.4, 30.75], [-3.52, 1.15, 30.06], [-1.66, 6.41, 27.74], [-3.52, 1.16, 27.14], [-1.66, 6.41, 25.06], [-3.52, 1.16, 24.46], [-1.66, 6.43, 22.24], [-3.49, 1.16, 21.67], [-1.55, 6.45, 19.59], [-3.55, 1.04, 18.93], [-1.67, 2.9, 33.41], [-3.53, 4.65, 32.7], [-1.66, 2.9, 30.75], [-3.52, 4.65, 30.06], [-1.66, 2.91, 27.74], [-3.52, 4.66, 27.14], [-1.66, 2.91, 25.06], [-3.52, 4.66, 24.46], [-1.66, 2.89, 22.24], [-3.46, 4.65, 21.72], [-1.77, 2.87, 19.59], [-3.4, 4.75, 19.1], [-5.38, 6.4, 33.41], [-7.24, 1.16, 32.7], [-5.37, 6.4, 30.75], [-7.22, 1.15, 30.06], [-5.37, 6.41, 27.74], [-7.23, 1.16, 27.14], [-5.37, 6.41, 25.06], [-7.23, 1.16, 24.46], [-5.36, 6.41, 22.13], [-7.25, 1.17, 21.67], [-5.48, 6.3, 19.46], [-7.18, 1.29, 18.93], [-5.38, 2.9, 33.41], [-7.24, 4.65, 32.7], [-5.37, 2.9, 30.75], [-7.22, 4.65, 30.06], [-5.37, 2.91, 27.74], [-7.23, 4.66, 27.14], [-5.37, 2.91, 25.06], [-7.23, 4.66, 24.46], [-5.38, 2.92, 22.13], [-7.28, 4.67, 21.72], [-5.26, 3.02, 19.46], [-7.33, 4.58, 19.1]], "largest_force_eV_per_A": 0.01}, "run_times": ["structure search with the learned potential PET-MAD and D3 (102 atoms): 119 s on 16 vCPUs (AMD EPYC).", "r²SCAN+rVV10 relaxation of a slab in our DFT code, 3 runs (48 to 102 atoms): 46 to 802 s each on 16 vCPUs (AMD EPYC).", "r²SCAN+rVV10 single point of a slab in our DFT code (102 atoms): 289 s on 60 vCPUs (Intel Xeon).", "r²SCAN+rVV10 single point of a slab in our DFT code, 2 runs (48 to 54 atoms): 42 to 80 s each on 16 vCPUs (AMD EPYC, Intel Xeon).", "r²SCAN+rVV10 single point of a slab in our DFT code, with no result as it stopped with an error, 2 runs: 409 to 410 s each on 16 vCPUs (AMD EPYC)."]}